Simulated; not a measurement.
{"series": "on bare amorphous InGaZnO₄: M(NMe₂)₄ dissociates at its bond to NMe₂", "what_changes": "the central atom M", "about": "These values are gathered from the members' own records, and the series may have further members that aren't given here. A pair of members is compared in the methods that have both. The methods disagree on it if two put it in opposite orders, each by more than any stated margin, and it's otherwise too close to tell if one is within that margin. Signs are counted likewise. A percentage is null where the mean size is within the margin. Agreement between methods doesn't show that they're right.", "quantities": [{"quantity": "the adsorption energy, in eV", "methods_and_checks": ["Plane-wave PAW DFT on slabs in VASP 6.6.1, with no zero-point terms. A learned potential proposed the structures, r²SCAN+rVV10 converged them, and any other method is a single point on those. This sort of step missed our check against measurements. Against 2 measured activation energies of water's and methanol's sticking on Si(001), with zero-point terms added, r²SCAN+rVV10 was off by 0.45 eV on average (123% of their mean size), and too low in each. On the same structures the error was 0.27 eV (74%) in HSE06-D3(BJ), 0.33 eV (92%) in rev-vdW-DF2, 0.15 eV (40%) in RPBE. An apparent activation energy of sticking is only a rough measure of the saddle's energy from the gas. No precursor was checked. These checks, and any counts of repeated searches, are from calculations in our DFT code, another code. On our DFT code's structures for 81 cases, VASP's barriers and energies differed from that code's by a mean 0.016 eV in r²SCAN+rVV10 (1.4% of their mean size), by 0.009 eV or less in HSE06-D3(BJ) and RPBE (under 1%), and by 0.031 eV in rev-vdW-DF2 (3%). In the 38 quickest of 64 cases that were repeated whole, r²SCAN+rVV10's values differed by a median 0.013 eV (1%). But three of those searches ended with another path or site, and had values up to fourfold, or 1.5 eV, apart. RPBE has no dispersion term, so can put a state that dispersion binds, as it does a large adsorbed molecule, far too high. The methods' agreement is therefore also counted without it."], "members": [{"member": "Hf", "note": "Its own record lists a doubt. It lies at whichever site of one amorphous patch its own search chose, so a difference from another member can be that of their sites.", "r²SCAN+rVV10": -4.49, "HSE06-D3(BJ)": -4.25, "rev-vdW-DF2": -3.69, "RPBE": -0.47}, {"member": "Sn", "note": "It lies at whichever site of one amorphous patch its own search chose, so a difference from another member can be that of their sites.", "r²SCAN+rVV10": -4.1, "HSE06-D3(BJ)": -3.73, "rev-vdW-DF2": -3.39, "RPBE": -0.26}, {"member": "Ti", "note": "Its own record lists a doubt. A deeper minimum, in which a bond had already parted, isn't counted. It lies at whichever site of one amorphous patch its own search chose, so a difference from another member can be that of their sites.", "r²SCAN+rVV10": -3.55, "HSE06-D3(BJ)": -3.4, "rev-vdW-DF2": -2.95, "RPBE": -0.31}, {"member": "Zr", "note": "Its own record lists a doubt. It lies at whichever site of one amorphous patch its own search chose, so a difference from another member can be that of their sites.", "r²SCAN+rVV10": -4.49, "HSE06-D3(BJ)": -4.32, "rev-vdW-DF2": -3.71, "RPBE": -0.48}], "agreement": {"margin": 0.03, "all methods but RPBE": {"on_each_member's_sign": {"agree": 4, "disagree": 0}, "on_each_pair's_order": {"agree": 5, "disagree": 0, "too_close_to_tell": 1}}, "all methods": {"on_each_member's_sign": {"agree": 4, "disagree": 0}, "on_each_pair's_order": {"agree": 4, "disagree": 1, "too_close_to_tell": 1}}, "HSE06-D3(BJ) against r²SCAN+rVV10": {"on_each_member's_sign": {"agree": 4, "disagree": 0}, "on_each_pair's_order": {"agree": 5, "disagree": 0, "too_close_to_tell": 1}, "mean_difference": 0.232, "mean_absolute_difference_as_percent_of_the_mean_size": 5.6, "mean_absolute_difference_in_changes_between_members_as_percent_of_their_mean_size": 22.7}, "rev-vdW-DF2 against r²SCAN+rVV10": {"on_each_member's_sign": {"agree": 4, "disagree": 0}, "on_each_pair's_order": {"agree": 5, "disagree": 0, "too_close_to_tell": 1}, "mean_difference": 0.722, "mean_absolute_difference_as_percent_of_the_mean_size": 17.4, "mean_absolute_difference_in_changes_between_members_as_percent_of_their_mean_size": 20.9}, "RPBE against r²SCAN+rVV10": {"on_each_member's_sign": {"agree": 4, "disagree": 0}, "on_each_pair's_order": {"agree": 4, "disagree": 1, "too_close_to_tell": 1}, "mean_difference": 3.78, "mean_absolute_difference_as_percent_of_the_mean_size": 90.9, "mean_absolute_difference_in_changes_between_members_as_percent_of_their_mean_size": 78.2}}}, {"quantity": "the reaction energy, in eV", "methods_and_checks": ["Plane-wave PAW DFT on slabs in VASP 6.6.1, with no zero-point terms. A learned potential proposed the structures, r²SCAN+rVV10 converged them, and any other method is a single point on those. This sort of step missed our check against measurements. Against 2 measured activation energies of water's and methanol's sticking on Si(001), with zero-point terms added, r²SCAN+rVV10 was off by 0.45 eV on average (123% of their mean size), and too low in each. On the same structures the error was 0.27 eV (74%) in HSE06-D3(BJ), 0.33 eV (92%) in rev-vdW-DF2, 0.15 eV (40%) in RPBE. An apparent activation energy of sticking is only a rough measure of the saddle's energy from the gas. No precursor was checked. These checks, and any counts of repeated searches, are from calculations in our DFT code, another code. On our DFT code's structures for 81 cases, VASP's barriers and energies differed from that code's by a mean 0.016 eV in r²SCAN+rVV10 (1.4% of their mean size), by 0.009 eV or less in HSE06-D3(BJ) and RPBE (under 1%), and by 0.031 eV in rev-vdW-DF2 (3%). In the 38 quickest of 64 cases that were repeated whole, r²SCAN+rVV10's values differed by a median 0.013 eV (1%). But three of those searches ended with another path or site, and had values up to fourfold, or 1.5 eV, apart. RPBE has no dispersion term, so can put a state that dispersion binds, as it does a large adsorbed molecule, far too high. The methods' agreement is therefore also counted without it."], "members": [{"member": "Hf", "note": "Its own record lists a doubt. In RPBE another of its products lies lower. It lies at whichever site of one amorphous patch its own search chose, so a difference from another member can be that of their sites.", "r²SCAN+rVV10": -4.73, "HSE06-D3(BJ)": -4.47, "rev-vdW-DF2": -4.08, "RPBE": -1.19}, {"member": "Sn", "note": "It lies at whichever site of one amorphous patch its own search chose, so a difference from another member can be that of their sites.", "r²SCAN+rVV10": -4.24, "HSE06-D3(BJ)": -4.09, "rev-vdW-DF2": -3.69, "RPBE": -1.2}, {"member": "Ti", "note": "Its own record lists a doubt. A deeper minimum, in which a bond had already parted, isn't counted. It lies at whichever site of one amorphous patch its own search chose, so a difference from another member can be that of their sites.", "r²SCAN+rVV10": -4.36, "HSE06-D3(BJ)": -4.27, "rev-vdW-DF2": -3.8, "RPBE": -1.43}, {"member": "Zr", "note": "Its own record lists a doubt. It lies at whichever site of one amorphous patch its own search chose, so a difference from another member can be that of their sites.", "r²SCAN+rVV10": -4.55, "HSE06-D3(BJ)": -4.65, "rev-vdW-DF2": -3.97, "RPBE": -1.35}], "agreement": {"margin": 0.03, "all methods but RPBE": {"on_each_member's_sign": {"agree": 4, "disagree": 0}, "on_each_pair's_order": {"agree": 5, "disagree": 1}}, "all methods": {"on_each_member's_sign": {"agree": 4, "disagree": 0}, "on_each_pair's_order": {"agree": 2, "disagree": 3, "too_close_to_tell": 1}}, "HSE06-D3(BJ) against r²SCAN+rVV10": {"on_each_member's_sign": {"agree": 4, "disagree": 0}, "on_each_pair's_order": {"agree": 5, "disagree": 1}, "mean_difference": 0.1, "mean_absolute_difference_as_percent_of_the_mean_size": 3.4, "mean_absolute_difference_in_changes_between_members_as_percent_of_their_mean_size": 68.7}, "rev-vdW-DF2 against r²SCAN+rVV10": {"on_each_member's_sign": {"agree": 4, "disagree": 0}, "on_each_pair's_order": {"agree": 6, "disagree": 0}, "mean_difference": 0.585, "mean_absolute_difference_as_percent_of_the_mean_size": 13.1, "mean_absolute_difference_in_changes_between_members_as_percent_of_their_mean_size": 19.3}, "RPBE against r²SCAN+rVV10": {"on_each_member's_sign": {"agree": 4, "disagree": 0}, "on_each_pair's_order": {"agree": 2, "disagree": 3, "too_close_to_tell": 1}, "mean_difference": 3.18, "mean_absolute_difference_as_percent_of_the_mean_size": 71.1, "mean_absolute_difference_in_changes_between_members_as_percent_of_their_mean_size": 119.9}}}]}